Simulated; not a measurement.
{"subject": "A step of wet etching: the Si–Si bond of SiHF–Si on an edge of a ten-atom cage cut from silicon and capped with H, as on a (100) face, attacked in water by H₂O₂ with HF, as an oxidant, with 3 further water molecules", "context": "The cluster is a free molecule that stands for one site of silicon, with no lattice to hold it. The etchant is met in mixtures of HF and H₂O₂. Clusters and etchants are crossed systematically, so this needn't be a workable etch, and one step's rate isn't a film's etch rate.", "cluster_smiles": "F[SiH:1]1[SiH]2[SiH2][SiH]3[SiH2][SiH]([SiH2]2)[SiH2][SiH:2]1[SiH2]3", "etchant_smiles": "[OH:3][OH:4].F", "numbered_atoms": "1 is the centre, 2 leaves it, and 3 or an atom like it attacks, and parts from 4. Protons on N, O, S and halogens are free to move, so the names are of the starting forms.", "total_charge": 0, "method": {"search": "A learned potential (OrbMol-v2), with a correction for the solvent that we fitted to DFT, searched at random for the complexes, intermediates and saddles, with protons passing directly or by way of the other molecules. It kept only paths on which the named etchant breaks the named bond, though a water may bind the centre too, and which leave the cluster's other bonds whole. So an attack by another of the molecules, on another bond or on a capping group may be faster. Most of that search ran on a quicker network that we taught to copy the potential, which then refined the lowest. All structures are closed shells, so no path by way of radicals, or of the solid's own electrons and holes, was searched.", "structures_and_vibrations": "B3LYP-D4 in PySCF, in a C-PCM continuum of water with SMD's radii (but at least 2 Å for metals), then converged the lowest candidates, followed each saddle downhill to both its ends by relaxations in short steps, and gave the vibrations, by differences of its forces. Its basis is def2-SVP on H to F, and def2-TZVP on heavier atoms without the main groups' f functions, with diffuse functions on N, chalcogens and halogens. Every structure, vibration and energy here is from DFT or beyond. ", "energies": "Final energies are single points by PySCF, in the def2-TZVPD basis with density fitting, in SMD's continuum of water at 25 °C, with SMD18's radii for Br and I and at least 2 Å for each metal. Elements past Kr have def2's scalar-relativistic core potentials, and there is no other relativity, no spin–orbit coupling and no counterpoise correction. The second continuum is C-PCM, with 1.2 times the van der Waals radii (1.32 Å for H, and at least 2.4 Å for metals) and no surface tensions. The values in a vacuum are on the same structures. There most ions with two or more negative charges don't bind their last electrons, which only the basis holds in. CCSD(T) is a composite estimate of its basis limit in a vacuum, with ωB97M-V's solvation energy added: Hartree–Fock in quadruple zeta, MP2's correlation extrapolated from triple and quadruple zeta (both by PySCF), and Psi4's DLPNO-CCSD(T) less its local MP2 in triple zeta, with its normal cut-offs, but for a tight one on pairs and looser ones on triples. The bases are jun-cc-pV(n+d)Z for H, B to F and Al to Cl, cc-pwCVnZ for the d block, and aug-cc-pwCVnZ less its highest diffuse shell for the heavier p block, with core potentials from Cu on. The d block's outer cores and the heavier p block's d shells are correlated, and other cores are frozen. On 14 small reactions of ours, the local approximation was 0.014 eV (0.6% of their mean size) from canonical CCSD(T) on average, and at most 0.04 eV (3%), and bound every complex a little too weakly. ωB97M-V was repeated in def2-QZVPPD, as a check of the basis. Psi4 repeated ωB97M-V as a second code, with PCMSolver's IEF-PCM on the same spheres, in the median of five tilings. It began from PySCF's orbitals in a small basis, and took from PySCF SMD's surface tensions and any core potentials' integrals.", "charges_and_bond_orders": "Charges, Wiberg's bond orders (both in intrinsic atomic orbitals) and frontier levels are ωB97M-V's in SMD. Atoms are numbered by their lines in that point's own structure, and angles are in degrees.", "free_energies": "A free energy adds to each method's energy the zero-point and thermal terms of a rigid rotor and harmonic oscillator, with Grimme's free-rotor entropy for soft modes, at 1 mol/L. Each state is the lowest arrangement that was found for it, with no symmetry number or entropy of conformers, so values are for one bond. Changes of conformer and of hydrogen bonds, the moves of protons away from an intermediate's centre or within the reactants' and products' complexes, and a metal's uptake of water are all taken to be fast.", "barriers_and_rates": "The barrier is the largest rise in free energy along the path, from the separate reactants, their complex, or any intermediate that is reached before that rise's top. B3LYP-D4, with estimated thermal terms, judges which minima off the path are so reached. But where such a minimum seemed deep enough to raise the barrier, and its way in lay within about 30 kJ/mol of that top, ωB97M-V at 25 °C settles it for all methods. Every method's barrier is along the path that is lowest by ωB97M-V, which needn't be its own lowest. Rates are Eyring's, with no tunnelling or recrossing. The continuum is that of pure water at 25 °C at every temperature, which is a rough stand-in for a hot or concentrated bath, and its own entropy is counted in the energy. Bringing molecules together costs a gas's entropy here, so a barrier from the separate reactants probably grows too fast with temperature, by roughly 15 kJ/mol in 100 K, and these rates give no reliable activation energy."}, "known_errors": "These calculations missed their check against measurements, in every method. On 31 measured rates of molecules in water, ωB97M-V's barriers are 13 kJ/mol (17%) off on average, which is over a hundredfold in rate. It orders 49 of 53 clearly different pairs of molecules' rates rightly, but its differences are about as far off as the measured ones are large. Against 19 etch rates of Si, Ge and their compounds, each taken as one site's barrier, it's 27 kJ/mol (30%) off, and orders only 16 of 21 clear pairs rightly, so it doesn't predict selectivities. Its 22 activation energies are 30 kJ/mol (51%) too low on average. No molecule tested an oxidation, fluoride's attack on Si, or any bond of Si or Ge but Si–O, and nothing tested HfO₂, ZrO₂, a low-k film or any III–V compound but AlN. For Si–Si and Si–H bonds, ωB97M-V's barriers are 4 kJ/mol (5%) off on average against five etch rates of silicon, in baths with no oxidant. In our oxidations by peroxides, ωB97M-V is on average 14 kJ/mol (about 12% of the barrier) above CCSD(T) at 100 highest saddles whose O–O is over 1.7 Å, by up to 49, but on average level with it at 292 shorter ones. So a barrier with a long O–O is probably too high, and its choice between two mechanisms with unlike O–O lengths is unreliable. The products' complex is the lowest oxidised form that was found, which may lie further steps beyond the last saddle. In our own tests, three new searches in place of the one, with an earlier and less thorough way of following them up, moved 102 barriers by 4 kJ/mol (6%) on average, 13 of them by over 10, and by at most 26. Converging and vibrating the structures again in a triple-zeta basis on every atom moved 21 smaller cases' barriers by 1.2 kJ/mol (1.4%) on average, and by at most 4. The forces leave out the grid's response. Adding it, on a finer grid, moved 34 structures' free energies by 0.3 kJ/mol on average (0.4% of a typical barrier), and by at most 3.", "separate_reactants": {"about": "The zero of every level is the cluster alone at 1 mol/L, and the etchant together with its waters at 1 mol/L, each in the continuum. That leaves out the coming together of HF and H₂O₂ from a dilute bath, whose free energy is +10 kJ/mol by ωB97M-V at 1 mol/L, from three waters round each.", "cluster": {"centre": "Si2", "centre's_charge": 0.78, "centre's_neighbours": [{"atoms": "Si2–Si10", "group": "SiH(Si)(Si), which leaves", "length_ang": 2.346, "bond_order": 0.96, "charge": -0.01}, {"atoms": "Si2–F1", "group": "F", "length_ang": 1.648, "bond_order": 0.6, "charge": -0.59, "hydrogen_bonds_accepted": 0, "angle_from_the_leaving_atom": 109}, {"atoms": "Si2–Si3", "group": "SiH(Si)(Si)", "length_ang": 2.346, "bond_order": 0.96, "charge": -0.01, "angle_from_the_leaving_atom": 111}, {"atoms": "Si2–H12", "group": "H", "length_ang": 1.487, "bond_order": 0.92, "charge": -0.13, "angle_from_the_leaving_atom": 111}], "highest_filled_eV": -9.369, "lowest_empty_eV": 0.244}, "etchant_with_its_waters": {"molecules": "H₂O₂ + HF + 3 H₂O", "highest_filled_eV": -10.851}}, "mechanism": "oxidation in several steps", "lowest_path_found": [{"point": "the reactants' complex", "molecules": "Si₁₀H₁₅F + H₂O₂ + HF + 3 H₂O", "free_energy_at_25_C_kJ_per_mol": {"ωB97M-V": 21.5, "PBE0-D3(BJ)": 28.2, "r²SCAN-D4": 24.1, "LC-ωPBE-D3(BJ)": 21.8, "ωB97M-V in C-PCM": 26.5}, "energy_without_thermal_terms_by_ωB97M-V_kJ_per_mol": -26.6, "centre": "Si2", "centre's_charge": 0.76, "centre's_neighbours": [{"atoms": "Si2–Si10", "group": "SiH(Si)(Si), which leaves", "length_ang": 2.349, "bond_order": 0.96, "charge": -0.0}, {"atoms": "Si2–F1", "group": "F", "length_ang": 1.669, "bond_order": 0.55, "charge": -0.61, "hydrogen_bonds_accepted": 0, "angle_from_the_leaving_atom": 102}, {"atoms": "Si2–Si3", "group": "SiH(Si)(Si)", "length_ang": 2.349, "bond_order": 0.96, "charge": 0.01, "angle_from_the_leaving_atom": 112}, {"atoms": "Si2–H18", "group": "H", "length_ang": 1.475, "bond_order": 0.92, "charge": -0.13, "angle_from_the_leaving_atom": 118}]}, {"point": "saddle 1", "what": "Between the two ends of its descents, Si2–O13 forms and H34 moves from O13 to O15.", "unstable_mode_per_cm": "436i", "that_mode_mostly_changes": ["O13–H34", "O15–H34"], "free_energy_at_25_C_kJ_per_mol": {"ωB97M-V": 45.1, "PBE0-D3(BJ)": 51.3, "r²SCAN-D4": 45.2, "LC-ωPBE-D3(BJ)": 46.1, "ωB97M-V in C-PCM": 53.3}, "energy_without_thermal_terms_by_ωB97M-V_kJ_per_mol": -4.2, "centre": "Si2", "centre's_charge": 0.78, "centre's_neighbours": [{"atoms": "Si2–Si10", "group": "SiH(Si)(Si), which leaves", "length_ang": 2.36, "bond_order": 0.93, "charge": -0.01}, {"atoms": "Si2–F1", "group": "F", "length_ang": 1.724, "bond_order": 0.46, "charge": -0.65, "hydrogen_bonds_accepted": 0, "angle_from_the_leaving_atom": 95}, {"atoms": "Si2–Si3", "group": "SiH(Si)(Si)", "length_ang": 2.353, "bond_order": 0.95, "charge": 0.02, "angle_from_the_leaving_atom": 112}, {"atoms": "Si2–O13", "group": "O(O)", "length_ang": 2.106, "bond_order": 0.29, "charge": -0.45, "hydrogen_bonds_accepted": 1, "angle_from_the_leaving_atom": 84}, {"atoms": "Si2–H18", "group": "H", "length_ang": 1.482, "bond_order": 0.91, "charge": -0.15, "angle_from_the_leaving_atom": 124}], "other_changing_bonds": [{"atoms": "O13–H34", "length_ang": 1.255, "bond_order": 0.38}, {"atoms": "O15–H34", "length_ang": 1.168, "bond_order": 0.46}]}, {"point": "intermediate 1", "what": "an adduct", "molecules": "Si₁₀H₁₆O₂F⁻ + HF + H₃O⁺ + 2 H₂O", "free_energy_at_25_C_kJ_per_mol": {"ωB97M-V": 43.0, "PBE0-D3(BJ)": 46.5, "r²SCAN-D4": 38.9, "LC-ωPBE-D3(BJ)": 43.8, "ωB97M-V in C-PCM": 57.3}, "energy_without_thermal_terms_by_ωB97M-V_kJ_per_mol": -13.1, "centre": "Si2", "centre's_charge": 0.81, "centre's_neighbours": [{"atoms": "Si2–Si10", "group": "SiH(Si)(Si), which leaves", "length_ang": 2.367, "bond_order": 0.91, "charge": -0.01}, {"atoms": "Si2–F1", "group": "F", "length_ang": 1.749, "bond_order": 0.44, "charge": -0.66, "hydrogen_bonds_accepted": 0, "angle_from_the_leaving_atom": 93}, {"atoms": "Si2–Si3", "group": "SiH(Si)(Si)", "length_ang": 2.357, "bond_order": 0.94, "charge": 0.01, "angle_from_the_leaving_atom": 111}, {"atoms": "Si2–O12", "group": "O(O)", "length_ang": 1.953, "bond_order": 0.39, "charge": -0.49, "hydrogen_bonds_accepted": 1, "angle_from_the_leaving_atom": 85}, {"atoms": "Si2–H18", "group": "H", "length_ang": 1.49, "bond_order": 0.9, "charge": -0.16, "angle_from_the_leaving_atom": 127}]}, {"point": "saddle 2", "what": "Between the two ends of its descents, Si10–O12 forms, Si2–Si10 breaks, O12–O13 breaks and H41 moves from O17 to O13.", "unstable_mode_per_cm": "274i", "that_mode_mostly_changes": ["O12–O13", "Si10–O12"], "free_energy_at_25_C_kJ_per_mol": {"ωB97M-V": 69.7, "PBE0-D3(BJ)": 58.1, "r²SCAN-D4": 34.9, "LC-ωPBE-D3(BJ)": 84.1, "ωB97M-V in C-PCM": 82.7}, "energy_without_thermal_terms_by_ωB97M-V_kJ_per_mol": 16.4, "centre": "Si2", "centre's_charge": 0.94, "centre's_neighbours": [{"atoms": "Si2–Si10", "group": "SiH(Si)(Si), which leaves", "length_ang": 2.48, "bond_order": 0.7, "charge": -0.03}, {"atoms": "Si2–F1", "group": "F", "length_ang": 1.783, "bond_order": 0.4, "charge": -0.6, "hydrogen_bonds_accepted": 2, "angle_from_the_leaving_atom": 163}, {"atoms": "Si2–Si3", "group": "SiH(Si)(Si)", "length_ang": 2.361, "bond_order": 0.91, "charge": -0.04, "angle_from_the_leaving_atom": 101}, {"atoms": "Si2–O12", "group": "O(O)", "length_ang": 1.726, "bond_order": 0.66, "charge": -0.55, "hydrogen_bonds_accepted": 0, "angle_from_the_leaving_atom": 74}, {"atoms": "Si2–H18", "group": "H", "length_ang": 1.492, "bond_order": 0.86, "charge": -0.19, "angle_from_the_leaving_atom": 92}], "other_changing_bonds": [{"atoms": "Si10–O12", "length_ang": 2.592, "bond_order": 0.11}, {"atoms": "O12–O13", "length_ang": 1.571, "bond_order": 0.85}, {"atoms": "O13–H41", "length_ang": 1.492, "bond_order": 0.2}, {"atoms": "O17–H41", "length_ang": 1.039, "bond_order": 0.63}]}, {"point": "the products' complex", "molecules": "Si₁₀H₁₅OF + HF + 4 H₂O", "free_energy_at_25_C_kJ_per_mol": {"ωB97M-V": -477.9, "PBE0-D3(BJ)": -456.4, "r²SCAN-D4": -467.0, "LC-ωPBE-D3(BJ)": -470.5, "ωB97M-V in C-PCM": -474.1}, "energy_without_thermal_terms_by_ωB97M-V_kJ_per_mol": -534.1, "centre": "Si2", "centre's_charge": 1.28, "centre's_neighbours": [{"atoms": "Si2–Si10", "group": "SiH(O)(Si)(Si), which leaves", "length_ang": 3.153, "bond_order": 0, "charge": 0.66}, {"atoms": "Si2–F1", "group": "F", "length_ang": 1.632, "bond_order": 0.61, "charge": -0.59, "hydrogen_bonds_accepted": 0}, {"atoms": "Si2–Si3", "group": "SiH(Si)(Si)", "length_ang": 2.341, "bond_order": 0.93, "charge": -0.05}, {"atoms": "Si2–O12", "group": "O(Si)", "length_ang": 1.642, "bond_order": 0.75, "charge": -0.99, "hydrogen_bonds_accepted": 1}, {"atoms": "Si2–H18", "group": "H", "length_ang": 1.475, "bond_order": 0.89, "charge": -0.16}]}], "barrier": {"at_25_C_kJ_per_mol": {"ωB97M-V": 69.7, "PBE0-D3(BJ)": 58.1, "r²SCAN-D4": 45.2, "LC-ωPBE-D3(BJ)": 84.1, "ωB97M-V in C-PCM": 82.7}, "range_over_the_methods_kJ_per_mol": 38.9, "that_range_as_percent_of_ωB97M-V's_barrier": 56, "by_ωB97M-V_it_runs": "from the separate reactants to saddle 2", "its_parts_by_ωB97M-V_kJ_per_mol": {"energy_in_a_vacuum": 22.0, "the_continuum": -5.6, "zero_point_energy": -2.6, "thermal_enthalpy": 0.5, "minus_T_times_entropy": 55.4}, "the_same_rise_by_the_structures'_B3LYP-D4_kJ_per_mol": 71.9, "the_same_rise_in_repeats_kJ_per_mol": {"ωB97M-V/def2-QZVPPD": 72.1, "ωB97M-V by Psi4": 69.6}}, "rates": [{"celsius": 25, "barrier_by_ωB97M-V_kJ_per_mol": 69.7, "log10_of_the_rate_per_second_with_1_mol_per_L_of_etchant_with_its_parts_together": {"ωB97M-V": 0.6, "PBE0-D3(BJ)": 2.6, "r²SCAN-D4": 4.9, "LC-ωPBE-D3(BJ)": -1.9, "ωB97M-V in C-PCM": -1.7}}, {"celsius": 80, "barrier_by_ωB97M-V_kJ_per_mol": 80.6, "log10_of_the_rate_per_second_with_1_mol_per_L_of_etchant_with_its_parts_together": {"ωB97M-V": 0.9, "PBE0-D3(BJ)": 2.7, "r²SCAN-D4": 4.7, "LC-ωPBE-D3(BJ)": -1.2, "ωB97M-V in C-PCM": -1.0}}], "another_path": {"mechanism": "oxidation in one step", "points": ["the reactants' complex", {"point": "saddle 3", "what": "Between the two ends of its descents, Si2–O12 forms, Si10–O12 forms, Si2–Si10 breaks, O12–O13 breaks, H33 moves from O12 to O17, H35 moves from F14 to O13 and H40 moves from O17 to F14.", "unstable_mode_per_cm": "494i", "that_mode_mostly_changes": ["O12–O13", "F14–H35", "O13–H35", "Si10–O12"], "free_energy_at_25_C_kJ_per_mol": {"ωB97M-V": 91.1, "PBE0-D3(BJ)": 85.5, "r²SCAN-D4": 53.7, "LC-ωPBE-D3(BJ)": 106.7, "ωB97M-V in C-PCM": 104.5}, "energy_without_thermal_terms_by_ωB97M-V_kJ_per_mol": 31.8, "centre": "Si2", "centre's_charge": 0.9, "centre's_neighbours": [{"atoms": "Si2–Si10", "group": "SiH(Si)(Si), which leaves", "length_ang": 2.435, "bond_order": 0.75, "charge": 0.01}, {"atoms": "Si2–F1", "group": "F", "length_ang": 1.732, "bond_order": 0.45, "charge": -0.65, "hydrogen_bonds_accepted": 0, "angle_from_the_leaving_atom": 91}, {"atoms": "Si2–Si3", "group": "SiH(Si)(Si)", "length_ang": 2.356, "bond_order": 0.93, "charge": -0.01, "angle_from_the_leaving_atom": 110}, {"atoms": "Si2–O12", "group": "O(O)", "length_ang": 1.816, "bond_order": 0.5, "charge": -0.52, "hydrogen_bonds_accepted": 1, "angle_from_the_leaving_atom": 73}, {"atoms": "Si2–H18", "group": "H", "length_ang": 1.489, "bond_order": 0.89, "charge": -0.17, "angle_from_the_leaving_atom": 131}], "other_changing_bonds": [{"atoms": "Si10–O12", "length_ang": 2.569, "bond_order": 0.14}, {"atoms": "O12–O13", "length_ang": 1.617, "bond_order": 0.78}, {"atoms": "O13–H35", "length_ang": 1.111, "bond_order": 0.52}, {"atoms": "F14–H35", "length_ang": 1.27, "bond_order": 0.31}, {"atoms": "F14–H40", "length_ang": 1.454, "bond_order": 0.19}, {"atoms": "O17–H40", "length_ang": 1.036, "bond_order": 0.63}]}, "the products' complex"], "barrier_at_25_C_kJ_per_mol": {"ωB97M-V": 91.1, "PBE0-D3(BJ)": 85.5, "r²SCAN-D4": 53.7, "LC-ωPBE-D3(BJ)": 106.7, "ωB97M-V in C-PCM": 104.5}}, "net_reaction": {"about": "That bond's reaction with the neutral reagent, between separate molecules in the continuum with no explicit water, each at 1 mol/L but for water, which is pure. The path's own products may differ from these, as by taking up water. Against eight measured equilibria, ωB97M-V's net reactions are 28 kJ/mol (109%) too favourable for the four in which HF replaces a borate's OH, and 6 (47%) off on average for the rest.", "smiles": "F[SiH]1[SiH]2[SiH2][SiH]3[SiH2][SiH]([SiH2]2)[SiH2][SiH]1[SiH2]3 + OO >> F[SiH]1O[SiH]2[SiH2][SiH]3[SiH2][SiH]([SiH2]2)[SiH2][SiH]1[SiH2]3 + O", "free_energy_at_25_C_kJ_per_mol": {"ωB97M-V": -500.2, "PBE0-D3(BJ)": -474.2, "r²SCAN-D4": -489.6, "LC-ωPBE-D3(BJ)": -488.8, "CCSD(T)": -506.0, "ωB97M-V in C-PCM": -502.4}, "energy_without_thermal_terms_by_ωB97M-V_kJ_per_mol": -515.2}, "starts_in_the_search": 9484, "series": ["A bond on an edge of a ten-atom cage cut from silicon and capped with H, as on a (100) face, in which what changes is the centre's groups", "SiHF–Si on an edge of a ten-atom cage cut from silicon and capped with H, as on a (100) face with each etchant"], "structures_ang": {"the separate cluster": ["F -0.754 -3.280 1.879", "Si 0.058 -1.846 1.924", "Si 1.551 -1.776 0.116", "Si 2.694 0.276 0.204", "Si 1.166 2.051 0.071", "Si -0.038 1.891 -1.937", "Si -1.201 -0.147 -2.011", "Si 0.331 -1.922 -1.885", "Si -2.692 -0.261 -0.201", "Si -1.504 -0.098 1.818", "Si -0.322 1.932 1.881", "H 0.779 -1.851 3.225", "H 2.516 -2.908 0.225", "H 3.473 0.363 1.470", "H 3.652 0.344 -0.934", "H 1.904 3.347 0.119", "H -1.000 3.023 -2.037", "H 0.899 1.978 -3.092", "H -1.965 -0.242 -3.289", "H -0.391 -3.223 -1.938", "H 1.267 -1.865 -3.041", "H -3.677 0.852 -0.287", "H -3.442 -1.546 -0.240", "H -2.432 -0.191 2.981", "H -1.295 3.058 1.814", "H 0.423 2.041 3.166"], "the reactants' complex": ["F -0.809 0.984 -2.488", "Si -0.634 0.032 -1.128", "Si 1.316 -1.189 -1.604", "Si 2.442 -2.003 0.285", "Si 2.830 -0.259 1.805", "Si 4.214 1.323 0.755", "Si 3.138 2.168 -1.153", "Si 2.732 0.384 -2.629", "Si 1.144 3.211 -0.473", "Si -0.267 1.634 0.551", "Si 0.848 0.818 2.447", "O -1.129 -2.905 0.358", "O -0.748 -1.679 1.000", "F -2.855 -0.961 2.292", "O -4.510 -0.820 0.634", "O -3.705 -2.919 -0.760", "O -4.185 1.473 -0.700", "H -1.913 -0.702 -1.117", "H 1.025 -2.295 -2.562", "H 1.736 -3.142 0.924", "H 3.770 -2.507 -0.171", "H 3.520 -0.794 3.016", "H 4.519 2.435 1.699", "H 5.505 0.687 0.369", "H 4.019 3.173 -1.817", "H 4.036 -0.246 -2.982", "H 2.123 0.893 -3.889", "H 0.465 3.834 -1.642", "H 1.478 4.300 0.488", "H -1.555 2.286 0.935", "H -0.018 -0.082 3.252", "H 1.199 1.985 3.304", "H -0.809 -3.590 0.973", "H -1.568 -1.430 1.523", "H -3.687 -0.866 1.484", "H -4.279 -1.576 0.014", "H -4.396 0.032 0.122", "H -3.601 -2.769 -1.713", "H -2.789 -2.959 -0.407", "H -5.011 1.977 -0.788", "H -3.590 2.062 -0.208"], "saddle 1": ["F 0.248 -1.495 2.609", "Si 0.371 -1.270 0.904", "Si -1.875 -1.776 0.422", "Si -2.653 -0.621 -1.466", "Si -2.322 1.688 -1.201", "Si -3.538 2.403 0.676", "Si -2.770 1.274 2.586", "Si -3.125 -1.027 2.264", "Si -0.499 1.810 2.866", "Si 0.742 1.058 1.019", "Si -0.055 2.199 -0.870", "O 0.483 -2.283 -1.814", "O 0.682 -1.009 -1.162", "F 2.389 -3.886 -1.770", "O 2.923 -0.433 -1.877", "O 4.431 -2.292 -0.757", "O 3.763 2.019 -1.279", "H 1.450 -2.273 0.749", "H -2.108 -3.241 0.249", "H -4.116 -0.862 -1.630", "H -1.994 -1.091 -2.716", "H -2.823 2.404 -2.412", "H -4.989 2.130 0.472", "H -3.378 3.874 0.854", "H -3.540 1.743 3.776", "H -4.584 -1.235 2.033", "H -2.766 -1.777 3.499", "H 0.022 1.223 4.131", "H -0.387 3.292 2.989", "H 2.183 1.386 1.238", "H 0.725 1.875 -2.094", "H 0.067 3.669 -0.647", "H 0.148 -2.039 -2.697", "H 1.840 -0.677 -1.515", "H 1.660 -3.225 -1.796", "H 3.547 -1.077 -1.424", "H 3.210 0.493 -1.625", "H 4.413 -2.247 0.212", "H 3.830 -3.028 -0.988", "H 3.687 2.208 -0.330", "H 4.708 2.114 -1.476"], "intermediate 1": ["F 0.871 -0.132 -3.358", "Si 1.181 0.268 -1.684", "Si 1.520 -1.967 -1.019", "Si 0.854 -2.304 1.206", "Si -1.374 -1.624 1.503", "Si -2.723 -2.965 0.126", "Si -2.097 -2.670 -2.118", "Si 0.147 -3.326 -2.354", "Si -2.423 -0.407 -2.658", "Si -1.056 0.949 -1.316", "Si -1.721 0.621 0.910", "O 1.500 0.895 0.137", "O 2.865 0.610 0.540", "F 1.613 2.947 3.463", "O 2.830 0.918 3.217", "O -0.900 4.476 0.345", "O 1.315 3.257 0.893", "H 2.324 1.141 -2.073", "H 2.933 -2.424 -1.184", "H 0.924 -3.758 1.541", "H 1.739 -1.601 2.173", "H -1.775 -1.832 2.927", "H -4.157 -2.601 0.305", "H -2.575 -4.397 0.512", "H -2.969 -3.519 -2.985", "H 0.249 -4.758 -1.944", "H 0.546 -3.257 -3.787", "H -2.152 -0.174 -4.104", "H -3.860 -0.081 -2.425", "H -1.289 2.375 -1.704", "H -1.002 1.520 1.852", "H -3.177 0.914 1.057", "H 1.336 2.252 0.533", "H 3.398 1.265 0.050", "H 2.140 2.033 3.397", "H 2.885 0.770 2.234", "H 2.343 0.155 3.569", "H -1.334 4.100 -0.439", "H -0.742 5.407 0.121", "H 1.380 3.214 1.888", "H 0.435 3.713 0.653"], "saddle 2": ["F -3.189 0.508 -0.453", "Si -1.761 0.893 0.543", "Si -1.052 -1.358 0.624", "Si 0.906 -1.699 -0.626", "Si 2.736 -0.582 0.326", "Si 3.052 -1.362 2.518", "Si 1.124 -0.954 3.792", "Si -0.666 -2.106 2.817", "Si 0.573 1.323 3.734", "Si 0.220 2.028 1.513", "Si 2.272 1.713 0.431", "O -1.207 2.010 -0.651", "O -2.029 2.215 -1.974", "F -1.822 -1.414 -3.781", "O -3.684 -1.399 -2.287", "O 1.746 1.066 -3.541", "O -0.801 0.968 -3.802", "H -2.640 1.328 1.667", "H -2.095 -2.263 0.052", "H 1.198 -3.160 -0.682", "H 0.705 -1.237 -2.026", "H 3.965 -0.846 -0.480", "H 4.223 -0.672 3.130", "H 3.350 -2.822 2.508", "H 1.334 -1.423 5.194", "H -0.379 -3.569 2.779", "H -1.896 -1.919 3.639", "H 1.656 2.121 4.380", "H -0.659 1.527 4.551", "H -0.001 3.505 1.618", "H 2.224 2.267 -0.957", "H 3.402 2.408 1.115", "H 0.217 0.994 -3.669", "H -2.837 1.697 -1.771", "H -2.630 -1.424 -3.114", "H -3.529 -0.722 -1.587", "H -3.750 -2.247 -1.817", "H 2.128 1.664 -4.204", "H 2.001 1.447 -2.683", "H -1.124 0.022 -3.792", "H -1.279 1.476 -3.032"], "the products' complex": ["F -1.985 1.700 2.267", "Si -1.666 0.946 0.856", "Si -1.742 -1.358 1.267", "Si -0.432 -2.553 -0.273", "Si 1.875 -2.256 0.055", "Si 2.438 -2.654 2.300", "Si 1.240 -1.192 3.693", "Si -1.037 -1.712 3.477", "Si 1.711 1.038 3.120", "Si 1.440 1.489 0.826", "Si 2.583 -0.086 -0.484", "O -0.184 1.466 0.377", "O -2.631 -0.023 -3.034", "F 0.935 2.359 -3.591", "O -0.013 -0.206 -3.826", "O -2.981 2.657 -2.726", "O -0.516 3.226 -1.898", "H -2.647 1.471 -0.113", "H -3.172 -1.756 1.119", "H -0.748 -3.998 -0.100", "H -0.811 -2.162 -1.657", "H 2.590 -3.230 -0.820", "H 3.902 -2.453 2.482", "H 2.112 -4.059 2.670", "H 1.649 -1.403 5.112", "H -1.236 -3.144 3.830", "H -1.863 -0.884 4.396", "H 3.148 1.299 3.413", "H 0.887 1.976 3.932", "H 1.914 2.867 0.531", "H 2.371 0.199 -1.929", "H 4.037 0.035 -0.183", "H -0.411 2.669 -1.100", "H -2.744 -0.536 -2.220", "H 0.397 0.682 -3.743", "H -1.678 -0.129 -3.277", "H 0.505 -0.777 -3.238", "H -3.184 3.012 -3.605", "H -2.908 1.674 -2.849", "H 0.313 2.744 -2.848", "H -1.454 3.062 -2.210"], "saddle 3": ["F -1.481 -2.937 1.254", "Si -0.236 -1.733 1.239", "Si 0.787 -2.443 -0.760", "Si -0.867 -3.448 -2.088", "Si -2.586 -1.903 -2.502", "Si -1.675 -0.101 -3.703", "Si -0.016 0.952 -2.416", "Si 1.659 -0.633 -1.970", "Si -1.054 1.794 -0.485", "Si -1.880 0.004 0.777", "Si -3.527 -1.058 -0.523", "O 0.606 -0.133 1.411", "O 2.196 -0.238 1.687", "F 2.353 -0.006 4.050", "O 2.846 2.168 0.796", "O 1.448 3.550 2.736", "O 0.397 1.422 3.604", "H 0.325 -2.234 2.524", "H 1.876 -3.438 -0.518", "H -1.420 -4.662 -1.425", "H -0.310 -3.881 -3.403", "H -3.659 -2.543 -3.320", "H -1.090 -0.594 -4.983", "H -2.747 0.875 -4.048", "H 0.566 2.081 -3.202", "H 2.799 0.004 -1.257", "H 2.182 -1.109 -3.284", "H -0.116 2.640 0.299", "H -2.171 2.678 -0.934", "H -2.496 0.509 2.040", "H -4.212 -2.134 0.242", "H -4.566 -0.055 -0.903", "H 0.201 0.925 2.760", "H 2.491 0.651 1.312", "H 2.304 -0.169 2.791", "H 2.511 2.315 -0.105", "H 3.801 2.333 0.742", "H 1.973 3.179 1.985", "H 0.803 4.151 2.330", "H 1.204 0.882 3.966", "H 0.781 2.340 3.287"]}, "run_times": ["search by a learned potential (OrbMol-v2) plus a model of solvation (41 atoms): 1,249 s on 32 vCPUs (AMD EPYC).", "convergence of saddles, with the descents to their ends, by B3LYP-D4 in C-PCM water, in PySCF, 3 runs (41 atoms): 2,139 to 3,343 s each on 32 vCPUs (AMD EPYC, Intel Xeon).", "relaxation of the lowest candidates by B3LYP-D4 in C-PCM water, in PySCF, 4 runs (41 atoms): 977 to 2,185 s each on 32 vCPUs (AMD EPYC, Intel Xeon).", "vibrations by B3LYP-D4 in C-PCM water, in PySCF, 20 runs (26 to 41 atoms): 704 to 2,943 s each on 32 vCPUs (AMD EPYC, Intel Xeon).", "def2-TZVPD single points in PySCF, in four functionals in SMD water, and in ωB97M-V also in C-PCM and a vacuum, 7 runs (41 atoms): 926 to 2,429 s each on 16 vCPUs (AMD EPYC, Intel Xeon).", "search by a learned potential (OrbMol-v2) plus a model of solvation, 3 runs (15 to 27 atoms): 46 to 381 s each on 16 vCPUs (AMD EPYC).", "relaxation of the lowest candidates by B3LYP-D4 in C-PCM water, in PySCF, 2 runs (26 to 27 atoms): 101 to 117 s each on 16 vCPUs (AMD EPYC, Intel Xeon).", "relaxation of the lowest candidates by B3LYP-D4 in C-PCM water, in PySCF, 3 runs (3 to 15 atoms): 17 to 128 s each on 4 vCPUs (AMD EPYC).", "vibrations by B3LYP-D4 in C-PCM water, in PySCF, 3 runs (3 to 15 atoms): 7 to 336 s each on 4 vCPUs (AMD EPYC).", "search by a learned potential (OrbMol-v2) plus a model of solvation, 2 runs (3 to 4 atoms): 10 to 60 s each on 4 vCPUs (AMD EPYC).", "ωB97M-V/def2-QZVPPD single point in SMD water, in PySCF, 6 runs (41 atoms): 475 to 656 s each on 60 vCPUs (Intel Xeon).", "def2-TZVPD single points in PySCF, in four functionals in SMD water, and in ωB97M-V also in C-PCM and a vacuum, 2 runs (26 to 27 atoms): 558 to 660 s each on 8 vCPUs (AMD EPYC, Intel Xeon).", "ωB97M-V/def2-QZVPPD single point in SMD water, in PySCF (26 atoms): 308 s on 16 vCPUs (AMD EPYC).", "def2-TZVPD single points in PySCF, in four functionals in SMD water, and in ωB97M-V also in C-PCM and a vacuum, 3 runs (3 to 15 atoms): 18 to 166 s each on 4 vCPUs (AMD EPYC).", "ωB97M-V/def2-QZVPPD single point in SMD water, in PySCF (15 atoms): 143 s on 4 vCPUs (AMD EPYC)."]}